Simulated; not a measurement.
{"formula": "Cs2PbZn2Te4", "space_group": "C2/m", "property": "orbital make-up of the electronic states", "method": {"name": "r²SCAN+rVV10, with Löwdin's projections of the states", "program": "our DFT code", "known_error": "In our tests on 61 crystals, our DFT code and VASP agreed within 0.05 eV on a centre and 1 point on a share nine times in ten, but another choice of orbitals often changes a share by 10 to 60% of itself, and typically moves a centre by 0.1 eV, or by 0.3 for an early metal's d and 0.7 for a metal's p."}, "notes": ["Our DFT code projects the states on free atoms' orbitals, made orthogonal by Löwdin's method, and our own script averages over energy, so counts and shares are approximate.", "A shell's centre is the mean energy of the middle 80% of its filled states, over all its element's atoms, and its marks are the means around their 10% and 90% points. Its count includes its share of the bonds, so a formally empty shell has one too.", "In our tests against measurement (in arXiv:1505.05245 and arXiv:2007.11150), r²SCAN put the d states of Zn and Cd 1.6 to 3.2 eV too high.", "Energies are from the valence-band top, and states are counted down to −17 eV. A shell may have gaps between its marks, so its centre is a mean and needn't be a level. Weight in a distant band can pull a mark far out, and the centre too.", "The shares of the highest filled and the lowest empty state are means over any states that are degenerate with them. Those within 0.3 eV can differ, since a flatter band nearby can outweigh that state.", "The empty d shell of Cs isn't projected on, so the other atoms' shares take in part of that weight.", "These states are calculated without spin–orbit coupling, which would split Cs 5p, Pb 6p and Te 5p.", "The remaining notes are on the crystal's structure and ground state.", "Without spin–orbit coupling, a narrow gap in r²SCAN+rVV10 of a compound of Sb, Te, Hg or Tl can be too wide as well as too narrow.", "With spin–orbit coupling a gap in r²SCAN+rVV10 is usually too narrow, so it needn't be nearer the real one than the gap without."], "caution": "Some of these results are doubtful; see the notes after them.", "structure": {"cell": {"a": 17.118, "b": 4.504, "c": 8.898, "beta": 109.37}, "sites": [["Cs", "4i", 0.1319, 0, 0.5436], ["Pb", "2a", 0, 0, 0], ["Zn", "4i", 0.3291, 0, 0.028], ["Te", "4i", 0.2031, 0, 0.1586], ["Te", "4i", 0.4753, 0, 0.2403]], "relaxed_in": "r²SCAN+rVV10", "starting_structure": "a calculated one from the Alexandria database"}, "values": {"filled_shells": {"Cs 5p": {"electrons_per_atom": 6.0, "centre_eV": -8.86, "lower_mark_eV": -9.1, "upper_mark_eV": -8.7}, "Pb 6s": {"electrons_per_atom": 2.0, "centre_eV": -7.23, "lower_mark_eV": -9.9, "upper_mark_eV": -1.6}, "Pb 6p": {"electrons_per_atom": 1.8, "centre_eV": null, "lower_mark_eV": null, "upper_mark_eV": -1.4}, "Zn 3d": {"electrons_per_atom": 10.0, "centre_eV": -7.0, "lower_mark_eV": -7.1, "upper_mark_eV": -6.9}, "Te 5s": {"electrons_per_atom": 1.8, "centre_eV": -10.64, "lower_mark_eV": -11.5, "upper_mark_eV": -7.4}, "Te 5p": {"electrons_per_atom": 5.0, "centre_eV": -1.91, "lower_mark_eV": -4.6, "upper_mark_eV": -0.6}}, "shares_within_0.3_eV_of_the_valence_band_top_percent": {"Te 5p": 83, "Pb 6s": 10, "Pb 6p": 1, "the rest": 6}, "shares_within_0.3_eV_of_the_conduction_band_bottom_percent": {"Pb 6p": 27, "Te 5p": 13, "Te 5s": 1, "the rest": 58}, "shares_of_the_highest_filled_state_percent": {"Te 5p": 81, "Pb 6s": 12, "the rest": 7}, "shares_of_the_lowest_empty_state_percent": {"Pb 6p": 23, "Te 5p": 11, "Te 5s": 1, "the rest": 65}}, "ground_state": {"method": "r²SCAN+rVV10", "program": "our DFT code", "energy_above_hull_meV_per_atom": 13, "magnetic_order": "none"}, "notes_on_the_results": {"notes": ["Part of Pb 6p lies far down, among the s bands, which pull its lower mark down to −10.5 eV, and can pull its centre too, which comes out at −3.39 eV, so neither is given as a value.", "The highest energy at which Cs 5p holds most of the states is −8.63 eV, and the next band begins 0.60 eV above that.", "The rest of the states lies in shells that aren't named, such as most elements' outer s, or in no orbital, as between the atoms. At the conduction-band bottom it is so large that the named shells are a poor description. Most metals' empty p shells aren't projected on, so their neighbours' counts and shares take in part of that weight."]}, "run_times": {"this_property": ["Our DFT code, r²SCAN+rVV10 single point with density of states (9 atoms, 108 k-points, 1,183-point k-mesh for the density of states): 51 s on 16 vCPUs (Intel Xeon)."]}}